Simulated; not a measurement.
{"formula": "GaN", "space_group": "F-43m", "property": "refractive index and optical absorption", "method": {"name": "r²SCAN by independent particles, moved to HSE06's gap, without excitons, local fields, phonons or spin–orbit coupling", "program": "dft", "known_error": "In our tests on 54 crystals with direct gaps over 1.2 eV, it missed the refractive index measured below the gap by 3% on average, while Abbe numbers were about a quarter too high, and absorption near the edge was often only half the measured."}, "notes": ["The onsets share the error of HSE06's gap. In our tests on 150 semiconductors to which it gave 1 to 4 eV, HSE06 missed the measured gap by 0.3 eV on average, and was up to about 1 eV too narrow in ionic ones.", "The remaining notes are on the crystal's structure and ground state.", "The gap in r²SCAN is typically 20 to 30% too narrow, by our tests."], "values": {"refractive_index_at_long_wavelengths": 2.24, "electronic_permittivity": 5.0, "refractive_index_at_589_nm": 2.31, "abbe_number": 19, "onset_of_direct_absorption_at_1_per_μm_eV": 3.02, "onset_above_band_gap_eV": 0.01, "onset_of_direct_absorption_at_10_per_μm_eV": 4.01, "direct_absorption_at_589_nm_per_μm": 0, "efficiency_of_an_ideal_solar_cell_0.5_μm_thick_by_direct_absorption_percent": 4.3}, "measured": ["Measured: electronic permittivity 5.35 (zinc blende, single crystal, 300 K).", "Measured: refractive index 2.3 (zincblende, at 1550 nm).", "Measured: refractive index 2.312 (cubic, extrapolated to infinite wavelength).", "Measured: refractive index 2.5 (zincblende, at 413 nm)."], "structure": {"cell": {"a": 4.498}, "sites": [["Ga", "4a", 0, 0, 0], ["N", "4c", 0.25, 0.25, 0.25]], "relaxed_in": "r²SCAN", "starting_structure": "a calculated one from the Open Quantum Materials Database"}, "ground_state": {"method": "r²SCAN", "program": "dft", "energy_above_hull_meV_per_atom": 7, "magnetic_order": "none"}, "notes_on_the_results": {"notes": ["Every transition is moved up by 0.84 eV, which makes the least direct gap 3.00 eV, as in HSE06. That is also its band gap.", "The transition across r²SCAN's least direct gap, at Γ, is allowed: its Kane energy 2|p|²/m is 11 eV, as a mean over polarisations. That is summed over the 3 transitions within about 0.03 eV of the lowest.", "Up to 10 eV, the mean ε₂, smoothed, has a peak of 7.8 at 8.7 eV.", "Sunlight (AM1.5G) offers 1.8 mA/cm² above the band gap of 3.00 eV, of which a film 500 nm thick on a mirror, with no reflection at its front, absorbs 1.7. With only the radiative loss of a perfect absorber with that gap, a film's efficiency would be 4.3%.", "The remaining notes are on the crystal's structure and ground state.", "The crystal lies 7 meV per atom above another structure of this formula, one from the Materials Project in space group P6_3mc."]}, "run_times": {"this_property": ["HSE06 single point (2 atoms, 7×7×7 k-mesh): 2 s on 16 vCPUs (AMD EPYC).", "r²SCAN single point with independent-particle optics, 2 runs (2 atoms, 9×9×9 k-mesh): 2 s (1 k-point for the optics, 4 empty bands) and 4 s (7 empty bands) on 4 vCPUs (AMD EPYC).", "Together these used 56 vCPU-seconds."]}}